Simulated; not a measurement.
{"formula": "Lu2Ti4O11", "space_group": "C2/c", "property": "point defect", "of": {"defect": "F on O's site", "site": ["O", "8f", 0.1275, 0.2024, 0.9545]}, "method": {"name": "r²SCAN supercell at one k-point, searched from several starting structures in PBEsol, relaxed in VASP, given its energies by single points in our DFT code, corrected for its size, and set against HSE06's band edges", "program": "VASP 6.6.1 for the supercells' structures, with our DFT code for their energies, our DFT code for the band edges and the permittivity, and pydefect 0.10.1 for the correction", "known_error": "Twenty donors' levels were 0.15 eV from measured ones on average, but the seven deeper than 0.1 eV were 0.4 off and the worst 1.4; formation energies were 0.5 eV off for Schottky and Frenkel pairs, nearly all in halides, and a like calculation of neutral oxygen vacancies was 0.8 eV off. All those tests but the oxygen vacancies' had VASP's energies for the supercells, and not our DFT code's. The cells weren't relaxed again in our DFT code, which would usually change the energies only slightly."}, "notes": ["Only the nearest neighbours are listed, so longer bonds may be left out. In such a compound of Ti, HSE06's gap may be too wide as well as too narrow, and the levels' depths err with it. The edges' error also passes into the formation energies of charged states, and of those with a shallow or localised carrier.", "The remaining notes are on the crystal's structure and ground state.", "In a wide-gap oxide of Ti, V, Nb, Ta, Mo or W, the gap in r²SCAN is typically 0 to 15% below the measured edge of absorption, by our tests."], "caution": "Some of these results are doubtful; see the notes after them.", "values": {"host_band_gap_eV": 4.81, "stable_charges": [1], "further_charges_may_be_stable": true, "transition_levels": [], "formation_energy_with_fermi_level_at_valence_band_top_eV": {"+1": -3.45}, "formation_energy_with_fermi_level_in_mid_gap_eV": -1.04, "growth_for_these_energies": {"favours_the_defect": "most", "chemical_potentials_from_elements_at_0_K_eV": {"F": -4.47, "O": -3.79}, "in_equilibrium_with": ["solid TiO₂ from the Materials Project", "solid Lu₂Ti₂O₇ (structure by analogy)", "solid Lu₃O₂F₅ from the Materials Project", "solid Lu₃Ti₄O₁₂ (structure by analogy)"]}}, "structure": {"cell": {"a": 13.235, "b": 4.991, "c": 12.79, "beta": 111.08}, "sites": [["Lu", "8f", 0.1883, -0.0021, 0.1156], ["Ti", "8f", 0.0319, 0.4815, 0.4031], ["Ti", "8f", 0.1118, 0.0161, 0.8236], ["O", "4e", 0, 0.6819, 0.25], ["O", "8f", 0.0427, 0.1607, 0.1681], ["O", "8f", 0.0763, 0.3504, 0.5551], ["O", "8f", 0.1275, 0.2024, 0.9545], ["O", "8f", 0.1641, 0.3103, 0.39], ["O", "8f", 0.2202, 0.1539, 0.7885]], "relaxed_in": "r²SCAN", "starting_structure": "a guess, made by putting other elements into another crystal's structure, and relaxing or resizing it with learned potentials"}, "ground_state": {"method": "r²SCAN", "program": "our DFT code", "energy_above_hull_meV_per_atom": 5, "magnetic_order": "none"}, "notes_on_the_results": {"notes": ["Charges from +1 to −1 were calculated, in a supercell of 102 atoms whose images lie 10.0 Å apart. There, at one mean-value k-point, away from Γ, VASP relaxed twelve defect structures with PBEsol, and then, with r²SCAN, the best at each charge that the defect held. A relaxation stops, often at its first step in the second functional, once it is predicted to gain under 4 meV more in the first or 8 meV in the second, and that gain is counted. One that runs out of steps may have up to 50 meV left. The size correction (after Kumagai and Oba) uses a static permittivity of 18 to 47 by axis. Of three sites it is on the one that is lowest at a charge of +1, by 0.01 and 0.20 eV in PBEsol. Its other charges were started only there, and on another site its levels may differ. Of the six sites that O has, only three were calculated.", "Aligned by the mean electrostatic potential, HSE06's valence-band top lies 0.70 eV below r²SCAN's, and its conduction-band bottom 0.59 eV above r²SCAN's, whose gap is 3.51 eV with the supercell's settings. Unless it is said below, a deep level stays put while those edges move, so its depth changes by that edge's shift.", "The formation energies and levels are from single points in our DFT code with r²SCAN, at the same k-point, on the structures that VASP relaxed: the perfect cell's and the defect's at charges of +1, 0 and −1, and also as the trapped electron distorts it. The elements' energies are our DFT code's too, as the chemical potentials are. The structures, the spins, the orbitals that decide which states count and the relaxation that follows a capture are VASP's. So are r²SCAN's own gap and band edges above, and the energy by which the perfect crystal traps a carrier, which therefore compares only roughly with the energies here.", "It isn't known whether the defect can turn negative.", "At a charge of +1, it has 2 Ti at 2.06 to 2.17 Å and 1 Lu at 2.22 Å, where O had 2 Ti at 1.86 to 1.98 Å and 1 Lu at 2.18 Å. At a charge of 0 the defect has the localised electron. 70% of its orbital is on one Ti, with 14% on another Ti nearby. The first Ti's 5 bonds to O, of 1.83 to 2.06 Å, lengthen by between 0.04 and 0.12 Å, and its bond to F, of 2.17 Å, shortens by 0.01 Å.", "These energies put the crystal 5 meV per atom above its competing phases of other formulas, which is within the functional's error, so it is taken as level with them, which narrows the chemical potentials' range or fixes them.", "The following capture's numbers are only for information, and aren't settled, since the energy of one of its two charges isn't. At a charge of 0 the defect can capture a hole from the valence-band top, which frees 4.10 eV. The atoms then move, by 1.6 amu^½ Å in mass-weighted distance, and give 0.88 eV to phonons, so the emission peaks at 3.22 eV. Of that relaxation, 0.29 eV is the correction for the cell's size, mostly for the ions' polarisation beyond it. The motion and its forces are only those within the cell. By the forces that set off that motion, the phonons' mean energy is 76 meV, and so the Huang–Rhys factor is 12. That makes the band 0.61 eV wide at half its height in the cold, and 0.64 eV at 300 K. The two states' parabolas cross 2.9 eV up, which is the classical barrier to capture without light. Any error in HSE06's gap passes into these energies.", "At a charge of −1 the extra electrons spread widely from each of the search's usual starting structures that settled in PBEsol, whose conduction band lies too low. So four distorted starting structures were relaxed again at a k-point where that band lies 0.08 eV higher. None gave a settled structure with those electrons localised in the gap. A DX centre isn't ruled out.", "An electron traps itself beside it by 0.71 eV, and in the perfect crystal by 0.57 eV, both by VASP, so the defect hardly binds it, and the energy and levels at a charge of 0 aren't counted.", "These numbers aren't settled, and are only for information. With the Fermi level at the valence-band top, the formation energy came out at 0.66 eV at a charge of 0. A localised carrier's energy is from an orbital of the distorted cell without it, and moves with its band edge from r²SCAN to HSE06. Counted from the valence-band top, the runs put the level (+1/0) at 4.10 eV.", "F₂ and O₂ are taken as no richer than at 1000 K and 1 bar, and all else is at 0 K. With the Fermi level less than 3.45 eV above the valence-band top its energy is below zero, so it would form until it had pushed the Fermi level back."]}, "run_times": {"this_property": ["Our DFT code, r²SCAN single point (34 atoms, 30 k-points): 36 s on 4 vCPUs (Intel Xeon).", "Our DFT code, HSE06 single point with band energies (34 atoms, 25 k-points, bands at 5 k-points): 3.6 min on 16 vCPUs (AMD EPYC).", "Our DFT code, r²SCAN single point with band energies (34 atoms, 54 k-points, bands at 4 k-points): 7 s on 16 vCPUs (AMD EPYC).", "Our DFT code, r²SCAN DFPT Γ-point phonons, permittivity and Born charges with their ground state (34 atoms, 30 k-points, further k-points of its own for the field's response): 2.1 min on 16 vCPUs (AMD EPYC).", "pydefect, finite-size charge corrections, 19 runs: 2 to 5 s each on 4 vCPUs (AMD EPYC), summing to 49 s.", "Our DFT code, r²SCAN single point, 5 runs (102 atoms, 1 k-point): from 38 s (charged cell) to 1.8 min on 4 vCPUs (Intel Xeon), summing to 6.0 min.", "Our DFT code, r²SCAN single point with band energies (34 atoms, 54 k-points, bands at 13 k-points): 84 s on 4 vCPUs (Intel Xeon).", "Its runs, timed or not, include those on the perfect crystal, and any on an element, but not those behind its hull of competing phases."]}}